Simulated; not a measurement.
{"formula": "Sc6BBi2", "space_group": "Fm-3m", "property": "electric field gradients and quadrupole couplings", "method": {"name": "r²SCAN", "program": "dft", "known_error": "In our tests on 74 crystals, none a known magnet or with a U, 83 quadrupole couplings lay typically 10% from the measured ones, but small ones can be far off, and in four salts with nearly degenerate d orbitals Fe's Mössbauer splittings were mostly 1.6 to 3 times too large."}, "notes": ["The gradients are for atoms at rest. Vzz is the tensor's principal value of largest size. A coupling is the size of eQVzz/h, for the isotope's tabulated quadrupole moment Q (Stone, IAEA, INDC(NDS)-0833, 2021).", "Spin–orbit coupling is left out, which can move the gradients at and beside Bi. In our tests it moved some heavy elements' by next to nothing, and Bi's in Bi₂Se₃ by over half.", "The gradients are those of the magnetic state, whose order, uneven filling of the orbitals or slight distortion can give a site a gradient or an asymmetry that the structure's symmetry forbids. Where it makes a site's atoms differ, the largest is given. An NQR line leaves out the hyperfine field of that order, which would split it.", "The remaining notes are on the crystal's structure and ground state.", "r²SCAN can give a metal moments that are too large, or that the real one lacks, and can choose the wrong order."], "values": {"sites": {"Sc": {"Vzz_1e21_V_per_m2": -8.36, "asymmetry": 0.0, "Vzz_axis": "along ⟨100⟩ (towards a neighbouring B)", "isotope": "45Sc", "quadrupole_coupling_size_MHz": 44.5, "highest_NQR_line_MHz": 9.53}, "B": {"Vzz_1e21_V_per_m2": 0.0}, "Bi": {"Vzz_1e21_V_per_m2": 0.0}}}, "structure": {"cell": {"a": 9.262}, "sites": [["Sc", "24e", 0.2516, 0, 0], ["B", "4a", 0, 0, 0], ["Bi", "8c", 0.25, 0.25, 0.25]], "relaxed_in": "r²SCAN", "starting_structure": "a calculated one from the Alexandria database"}, "ground_state": {"method": "r²SCAN", "program": "dft", "energy_above_hull_meV_per_atom": 76, "magnetic_order": "ferromagnetic"}, "notes_on_the_results": {"notes": ["Among the atoms of Sc, Vzz lies along 3 different directions."]}, "run_times": {"this_property": ["r²SCAN single point with electric field gradients, 2 runs (9 atoms, spin-polarised): 13 s (1,024 k-points) and 21 s (2,000 k-points) on 16 vCPUs (AMD EPYC)."]}}